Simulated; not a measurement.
{"formula": "Ag2V2O7", "space_group": "C2/m", "property": "band gap and magnetic moments under pressure", "method": {"name": "r²SCAN, from cells of slightly less and more volume with the shape and atoms relaxed, at 0 K", "program": "dft", "known_error": "In our tests of r²SCAN on nine mostly stiff crystals without moments, the gap's dE/d ln V was on average 1.0 eV from the measured one and its dE/dP 7 meV per GPa, though a soft crystal's error per GPa can be many times that, and those tests say nothing of a magnet's slopes."}, "notes": ["The remaining notes are on the crystal's structure and ground state.", "r²SCAN can choose the wrong magnetic order, or give one to a crystal that really has none."], "caution": "Some of these results are doubtful; see the notes after them.", "values": {"gap_slope_with_pressure_meV_per_GPa": 8.4, "gap_slope_with_log_volume_eV": -0.25, "least_direct_gap_slope_with_log_volume_eV": 0.17, "log_moment_slope_with_log_volume": -0.27, "hydrostatic_bulk_modulus_GPa": 29.8}, "structure": {"cell": {"a": 7.785, "b": 8.852, "c": 4.986, "beta": 109.81}, "sites": [["Ag", "4g", 0, 0.3094, 0], ["V", "4i", 0.2008, 0, 0.4148], ["O", "2c", 0, 0, 0.5], ["O", "4i", 0.3827, 0, 0.7373], ["O", "8j", 0.2046, 0.1556, 0.2255]], "relaxed_in": "r²SCAN", "starting_structure": "a calculated one from the Alexandria database"}, "ground_state": {"method": "r²SCAN", "program": "dft", "energy_above_hull_meV_per_atom": 59, "band_gap_eV": 0.52, "magnetic_order": "antiferromagnetic"}, "notes_on_the_results": {"notes": ["With 2% less and more volume (steps of 0.02 in ln V), and the shape and atoms relaxed, in the same magnetic order, the pressure changes by +0.70 and −0.49 GPa, which is a bulk modulus of 29.8 GPa. Each 1% of volume changes a by 0.87%, b by 0.13% and c by 0.26%, and the angles too.", "The r²SCAN gap changes by +4 meV when squeezed and by −6 meV when stretched, so dE/d ln V is −0.25 eV and dE/dP is 8.4 meV per GPa.", "The least direct gap changes by −5 meV when squeezed and by +2 meV when stretched, so its dE/d ln V is 0.17 eV and its dE/dP is −5.8 meV per GPa. The two sides differ, so that slope is rough.", "The integral of the spin density's size, which is 0.12 μB per atom, changes by +0.38% when squeezed and by −0.69% when stretched, so d ln m/d ln V is −0.27.", "A slope of under 1 eV in the volume is within the method's error, so even its sign is unsure.", "The remaining notes are on the crystal's structure and ground state.", "Another structure of this formula, one built by analogy with a form of Cu₂V₂O₇, in space group C2/c, lies 6 meV per atom below the crystal.", "Without a U, the gap in r²SCAN of a compound with moments on an open d shell can be several times too narrow."]}, "run_times": {"this_property": ["r²SCAN relaxation in a fixed cell, 9 runs (11 atoms, 288 k-points, spin-polarised): from 22 s (1 step) to 66 s (6 steps) on 16 vCPUs (AMD EPYC), summing to 6.1 min.", "r²SCAN single point with band energies, 3 runs (11 atoms, 288 k-points, bands at 71 k-points, spin-polarised): 18 to 25 s each on 16 vCPUs (AMD EPYC), summing to 65 s.", "Together these used 1.9 vCPU-hours."]}}